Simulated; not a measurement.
{"formula": "IrPTe", "space_group": "Pbca", "property": "point defect", "of": {"defect": "Te vacancy"}, "method": {"name": "HSE06 supercell at one k-point, with the atoms held where r²SCAN left them after a search in PBEsol, and corrected for its size, with a higher spin's energy counted from its closed shell's by a second code", "program": "VASP 6.6.1, with our DFT code for the band gap and the permittivities, our DFT code for the energy of a higher spin against its closed shell, and pydefect 0.10.1 for the correction", "known_error": "Seven anion vacancies' levels were 0.5 eV from measured ones on average. None of those checks against measurement had a state whose energy was counted from its closed shell's by a second code, as one is here."}, "notes": ["Charges from +2 to −4 were calculated, in a supercell of 96 atoms whose images lie 12.2 Å apart. There, at one mean-value k-point, away from Γ, VASP relaxed 24 defect structures with PBEsol, and then, with r²SCAN, the best at each charge that the defect held. A relaxation stops, often at its first step in the second functional, once it is predicted to gain under 4 meV more in the first or 8 meV in the second, and that gain is counted. One that runs out of steps may have up to 50 meV left. The size correction (after Kumagai and Oba) uses a static permittivity of 20 to 24 by axis.", "VASP then ran HSE06 on six of the defect's structures and on the perfect cell, with the atoms held. Those are the states that were stable in r²SCAN or might become so, and the hybrid hasn't tested any other charge. The valence-band top is the perfect cell's highest level, moved by r²SCAN's step from its k-point to the true top, and the gap of 1.5 eV is HSE06's by our DFT code. These values leave out spin–orbit coupling, which hardly changes the ground state's gap.", "This method has missed carriers that trap themselves on low-spin Co in its oxides, so it may miss one on Ir here, and a level near a band edge may in truth be deeper.", "The remaining notes are on the crystal's structure and ground state.", "A real form can lie above another if it is made at high pressure or temperature. DFT can also misrank two forms, as r²SCAN puts rutile above anatase, and hcp Co above bcc."], "caution": "Some of these results are doubtful; see the notes after them.", "values": {"host_band_gap_eV": 1.53, "stable_charges": null, "transition_levels": [{"charges": "+2/+1", "above_valence_band_eV": null, "below_conduction_band_eV": null}, {"charges": "+1/0", "above_valence_band_eV": null, "below_conduction_band_eV": null}, {"charges": "0/-1", "above_valence_band_eV": 0.94, "below_conduction_band_eV": 0.59}, {"charges": "-1/-2", "above_valence_band_eV": null, "below_conduction_band_eV": null}]}, "structure": {"cell": {"a": 6.069, "b": 6.089, "c": 12.305}, "sites": [["Ir", "8c", 0.0209, 0.174, 0.1418], ["P", "8c", 0.123, 0.5455, 0.1898], ["Te", "8c", 0.1197, 0.2112, 0.9271]], "relaxed_in": "r²SCAN", "starting_structure": "a calculated one from the Materials Project"}, "ground_state": {"method": "r²SCAN", "program": "our DFT code", "energy_above_hull_meV_per_atom": 36, "magnetic_order": "none"}, "notes_on_the_results": {"notes": ["The level (0/−1) lies 0.94 eV above the valence-band top and 0.59 eV below the conduction-band bottom.", "At a charge of 0, with two unpaired electrons and 39% of the atoms' spin on one P and one Ir, its nearest P (at first 2.54 Å away) moves about 0.05 Å inwards, and its 3 nearest Ir (at first 2.64 to 2.72 Å away) move about 0.05 Å outwards. At a charge of −1, with one unpaired electron and 43% of the atoms' spin on one P, its nearest P (at first 2.54 Å away) moves about 0.05 Å inwards, and its 3 nearest Ir (at first 2.64 to 2.72 Å away) move about 0.05 Å outwards. At a charge of +1, with one unpaired electron and 40% of the atoms' spin on two Ir, its nearest P (at first 2.54 Å away) moves about 0.15 Å outwards, and its 3 nearest Ir (at first 2.64 to 2.72 Å away) move about 0.05 Å outwards. At a charge of −2, with two unpaired electrons and 58% of the atoms' spin on three Ir and one P, its nearest P (at first 2.54 Å away) moves about 0.05 Å inwards, and its 3 nearest Ir (at first 2.64 to 2.72 Å away) move about 0.1 Å outwards. At a charge of +2, its nearest P (at first 2.54 Å away) moves about 0.15 Å outwards, and its 3 nearest Ir (at first 2.64 to 2.72 Å away) move about 0.1 Å outwards.", "Where a closed shell's last filled and first empty orbitals lay close in energy and were at least partly localised, our DFT code relaxed it in r²SCAN both without spin and as a triplet. For the charge of 0, where they lay 0.35 eV apart, the triplet was then relaxed in VASP too, and there it lies 0.02 eV higher than the closed shell. So the spin at 0 is unsure in r²SCAN. Our DFT code then ran HSE06 on both spins, each held at its own structure in r²SCAN. The higher spin's energy is VASP's for the closed shell plus our DFT code's difference, and its atoms' spins are our DFT code's, by Hirshfeld's partition. In HSE06 the triplet at 0 is 0.01 eV lower than the closed shell, and takes its place. That is too near for HSE06 to settle the spin. No state with opposed spins and no net moment was sought.", "Each charge's spin was chosen at a k-point that splits degenerate levels, and in PBEsol unless another came close there or a triplet was run as above, so a higher one may be the true one.", "In r²SCAN another spin lay about as low at a charge of −2. The hybrid wasn't run with that spin, so such a charge may be more stable than it seems here.", "The charge 0 is stable by only 0.08 eV, which is within this method's error, so it may not be stable at all.", "Separate calculations, on this crystal or similar ones, suggest that, at a charge of 0, −1 or −4, the vacancy may have a lower structure than this search found, in which an atom of another element has left its own site for the empty one. So the values that this is estimated to change most aren't given, and others may be off by some tenths of an eV. The other values and notes are for the structures that were found, which may persist behind a barrier that wasn't calculated.", "The remaining notes are on the crystal's structure and ground state.", "Another structure of this formula, one built by analogy with a form of IrAsTe, in space group P2_13, lies 28 meV per atom below the crystal.", "Without spin–orbit coupling, a narrow gap in r²SCAN of a compound of Sb, Te, Hg or Tl can be too wide as well as too narrow."]}, "run_times": {"this_property": ["Our DFT code, r²SCAN single point (24 atoms, 24 k-points): 15 s on 4 vCPUs (AMD EPYC).", "Our DFT code, HSE06 single point with band energies (24 atoms, 75 k-points, bands at 4 k-points): 6.2 min on 32 vCPUs (AMD EPYC).", "Our DFT code, r²SCAN single point with band energies (24 atoms, 75 k-points, bands at 4 k-points): 10 s on 16 vCPUs (AMD EPYC).", "Our DFT code, r²SCAN DFPT Γ-point phonons, permittivity and Born charges with their ground state (24 atoms, 48 k-points, further k-points of its own for the field's response): 3.3 min on 16 vCPUs (AMD EPYC).", "pydefect, finite-size charge corrections, 37 runs: 2 to 5 s each on 4 vCPUs, summing to 90 s.", "Our DFT code, r²SCAN relaxation of a supercell's atoms, to compare its spins, 4 runs (95 atoms, 1 k-point): from 9.2 min (5 steps) to 80 min (spin-polarised, 9 steps) on 4 vCPUs (Intel Xeon), summing to 2.3 h.", "Our DFT code, HSE06 single point of a supercell, to compare its spins, 2 runs (95 atoms, 1 k-point): 11 min and 28 min (spin-polarised) on 4 vCPUs (Intel Xeon).", "Its runs, timed or not, include those on the perfect crystal, and the semilocal search for the defect's structures."]}}